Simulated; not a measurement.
{"formula": "GaAs", "space_group": "F-43m", "property": "the volume at which its energy is least, and the bulk modulus", "method": {"name": "AFQMC on the volume, starting from the crystal as relaxed in r²SCAN", "program": "Our DFT code; VASP 6.6.1", "by_quantity": ["bulk modulus: AFQMC, under hydrostatic pressure; in a supercell of 8 atoms, carried to the infinite crystal by the RPA", "volume: AFQMC; in a supercell of 8 atoms, carried to the infinite crystal by the RPA"], "in_general": "Auxiliary-field quantum Monte Carlo (AFQMC), without a constraint, in a supercell of up to 168 electrons, carried to the infinite crystal by Hartree–Fock and the random-phase approximation (RPA). It takes three volumes, without vibrations. For twelve simple crystals its volumes lay 0.9% above the measurements in Goldzak et al. (2022) on average, and r²SCAN's 1.2%. Its bulk moduli missed by 2% (at most 8%), and r²SCAN's by 3%. Our DFT code does the random walk, with harder atomic datasets than a ground state's, at their own cutoff. VASP gives Hartree–Fock and the RPA. Our own scripts choose the supercells, extrapolate in the basis and the k-mesh, and add the parts.", "caveats": ["Our DFT code calculated the energy by auxiliary-field quantum Monte Carlo (AFQMC) at 20.58, 22.74 and 25.13 Å³ per atom, in a supercell of 8 atoms at one k-point, with a basis made from PBEsol's orbitals. VASP carried it to the infinite crystal by the random-phase approximation (RPA) on Hartree–Fock orbitals.", "The errors are judged from the walk's noise, and from our tests on other crystals against measurements and in larger supercells.", "Correlation in the outer cores of Al and As is left out here, and in tests with the RPA that omission enlarged three compounds' volumes by 0.7 to 2.5%."]}, "notes": ["Our DFT code calculated the energy by auxiliary-field quantum Monte Carlo (AFQMC) at 20.58, 22.74 and 25.13 Å³ per atom, in a supercell of 8 atoms at one k-point, with a basis made from PBEsol's orbitals. VASP carried it to the infinite crystal by the random-phase approximation (RPA) on Hartree–Fock orbitals.", "The errors are judged from the walk's noise, and from our tests on other crystals against measurements and in larger supercells. The curve's shape is r²SCAN's: the volume takes only its slope from AFQMC, and the bulk modulus its curvature too."], "structure": {"cell": {"a": 5.666}, "sites": [["Ga", "4a", 0, 0, 0], ["As", "4c", 0.25, 0.25, 0.25]], "relaxed_in": "r²SCAN", "starting_structure": "a measured one from the Crystallography Open Database"}, "values": {"volume_by_AFQMC_in_Å³_per_atom": 22.54, "correction_by_AFQMC_to_the_volume_in_%": -0.9, "bulk_modulus_by_AFQMC_in_GPa": 86}, "notes_on_the_results": {"notes": ["Volume by AFQMC: 22.54 ± 0.24 Å³ per atom, with the atoms at rest, which is 0.9% smaller than r²SCAN's 22.74. That makes a = 5.649 ± 0.020 Å. The difference is no more than the error, so it doesn't settle which volume is the larger.", "Bulk modulus by AFQMC: 86 ± 6 GPa, at that volume. On the same path r²SCAN gives 72 GPa, at its own volume.", "From the smallest volume to the largest, AFQMC's energy changes by 9 meV per atom, and r²SCAN's by −9. Of AFQMC's, Hartree–Fock gives −106, the RPA's correlation 141 and the walk −25.", "Found in the same way, and set against r²SCAN's, the volume with Hartree–Fock alone is over 5% larger, and with the RPA on Hartree–Fock orbitals it is about 2% smaller."], "on_the_method": {"uncertainty_of_the_calculation": {"bulk modulus": "6.0 GPa", "volume": "0.24 Å³ per atom"}}}, "run_times": {"this_calculation": ["Our DFT code, PBEsol ground state (2 atoms, 80 k-points): 2 s on 4 vCPUs (Intel Xeon).", "Our DFT code, r²SCAN relaxation in a fixed cell, 3 runs (2 atoms, 9×9×9 k-mesh, 1 step): 2 to 3 s each on 4 vCPUs (Intel Xeon), summing to 8 s.", "Our DFT code, free-projection AFQMC energy with its PBEsol orbitals, 3 runs (8 atoms, 1 k-point, 72 correlated electrons, 234 orbitals): from 10 min (statistical error of 1.1 meV per atom) to 28 min (statistical error of 0.9 meV per atom) on 32 vCPUs (Intel Xeon), summing to 52 min."]}}